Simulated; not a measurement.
{"formula": "VBr3", "space_group": "P-1", "property": "Bader charges", "method": {"name": "r²SCAN+U+rVV10 (U = 1 eV on V), with Bader's analysis of the density", "program": "our DFT code", "known_error": "In our tests on over 100 crystals, our DFT code's and VASP's mean charges of an element differed by 0.01 e in the median, and by about 0.3 e at most, in perchlorates, where our DFT code's match a calculation with all the electrons."}, "notes": ["A Bader charge is not an oxidation state: in a salt it's usually smaller, and in an alloy it also counts how the atoms share the space.", "Our own script averages the atoms' charges, and gives any maximum of the density on a bond between two like atoms of a non-metal or metalloid to those atoms.", "The remaining notes are on the crystal's structure and ground state.", "In our tests on five chlorides and bromides, the gap in r²SCAN with a U was up to 1.5 eV too narrow.", "r²SCAN+U+rVV10 can choose the wrong magnetic order, or give one to a crystal that really has none.", "With a U, an order of the d orbitals can distort a crystal far more than it really does."], "caution": "The crystal's structure or ground state is in some doubt; see the notes after the results.", "values": {"mean_charges_e": {"V": 1.62, "Br": -0.54}, "mean_basin_volumes_Å3": {"V": 10.2, "Br": 33.2}}, "structure": {"cell": {"a": 6.395, "b": 6.395, "c": 7.148, "alpha": 90.1, "beta": 116.46, "gamma": 118.97}, "sites": [["V", "2i", 0.1714, 0.3291, 0.0008], ["Br", "2i", 0.0097, 0.4313, 0.2367], ["Br", "2i", 0.3057, 0.08, 0.2385], ["Br", "2i", 0.3384, 0.2735, 0.7612]], "relaxed_in": "r²SCAN+U+rVV10 (U = 1 eV on V)", "starting_structure": "a calculated one from the Materials Cloud three-dimensional crystals database, as copied in the data set Massive Atomic Diversity"}, "ground_state": {"method": "r²SCAN+U+rVV10", "program": "our DFT code", "energy_above_hull_meV_per_atom": 0, "magnetic_order": "ferromagnetic", "kind_of_order_is_decided_in_this_method": false}, "notes_on_the_results": {"notes": ["The remaining notes are on the crystal's structure and ground state.", "The crystal's relaxation began in space group R-3 with 8 atoms in the primitive cell, and didn't keep that symmetry.", "Only estimates put some other structures of this formula higher, so one may still be lower. They rest partly on a stored DFT result in our DFT code's r²SCAN+U, shifted by a fit to the scale of our DFT code's r²SCAN+U+rVV10, and partly on structures that a learned potential relaxed, and DFT didn't.", "The magnetic order is undecided, since the lowest states are too close to rank with confidence.", "The gap depends on the order: in r²SCAN+U+rVV10 and on the same k-points, another state, with opposed spins and no net moment, has a gap that is 0.31 eV wider."]}, "run_times": {"this_property": ["Our DFT code, r²SCAN+U+rVV10 single point with Bader charges (8 atoms, 180 k-points, spin-polarised): 24 s on 16 vCPUs (AMD EPYC)."]}}